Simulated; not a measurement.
{"formula": "Ba2VO(PO4)2", "space_group": "C2/c", "property": "electric field gradients and quadrupole couplings", "method": {"name": "r²SCAN+U (U = 1 eV on V)", "program": "dft", "known_error": "In our tests on 74 crystals, none a known magnet or with a U, 83 quadrupole couplings lay typically 10% from the measured ones, but small ones can be far off, and in four salts with nearly degenerate d orbitals Fe's Mössbauer splittings were mostly 1.6 to 3 times too large."}, "notes": ["The gradients are for atoms at rest. Vzz is the tensor's principal value of largest size. A coupling is the size of eQVzz/h, for the isotope's tabulated quadrupole moment Q (Stone, IAEA, INDC(NDS)-0833, 2021). A site's number counts its element's sites in the structure's order.", "The gradients are those of the magnetic state, whose order, uneven filling of the orbitals or slight distortion can give a site a gradient or an asymmetry that the structure's symmetry forbids. Where it makes a site's atoms differ, the largest is given. An NQR line leaves out the hyperfine field of that order, which would split it.", "The remaining notes are on the crystal's structure and ground state.", "A measured crystal that otherwise matches it is reported with a distortion to a lower symmetry, which the calculated one lacks.", "r²SCAN+U can choose the wrong magnetic order, or give one to a crystal that really has none.", "A U can give moments to a compound with one d electron that really has none, as it does the metal SrVO₃, and VO₂, whose ions really pair."], "caution": "Some of these results are doubtful; see the notes after them.", "values": {"sites": {"Ba": {"Vzz_1e21_V_per_m2": 7.26, "asymmetry": 0.58, "isotope": "137Ba", "quadrupole_coupling_size_MHz": 41.5, "highest_NQR_line_MHz": 21.9}, "V": {"Vzz_1e21_V_per_m2": 7.42, "asymmetry": 0.32, "Vzz_axis": "along b (towards a neighbouring O)", "isotope": "51V", "quadrupole_coupling_size_MHz": 9.33, "highest_NQR_line_MHz": 1.98}, "P": {"Vzz_1e21_V_per_m2": -2.11, "asymmetry": 0.89}, "O1": {"Vzz_1e21_V_per_m2": -0.24, "asymmetry": 0.6, "isotope": "17O", "quadrupole_coupling_size_MHz": 0.147, "highest_NQR_line_MHz": 0.041}, "O2": {"Vzz_1e21_V_per_m2": 9.32, "asymmetry": 0.6, "isotope": "17O", "quadrupole_coupling_size_MHz": 5.77, "highest_NQR_line_MHz": 1.63}, "O3": {"Vzz_1e21_V_per_m2": 8.54, "asymmetry": 0.1, "isotope": "17O", "quadrupole_coupling_size_MHz": 5.28, "highest_NQR_line_MHz": 1.58}, "O4": {"Vzz_1e21_V_per_m2": 7.46, "asymmetry": 0.08, "isotope": "17O", "quadrupole_coupling_size_MHz": 4.62, "highest_NQR_line_MHz": 1.38}, "O5": {"Vzz_1e21_V_per_m2": 7.59, "asymmetry": 0.1, "isotope": "17O", "quadrupole_coupling_size_MHz": 4.7, "highest_NQR_line_MHz": 1.41}}}, "structure": {"cell": {"a": 17.633, "b": 5.482, "c": 9.453, "beta": 110.28}, "sites": [["Ba", "8f", 0.1628, 0.0183, 0.3271], ["V", "4e", 0, 0.5654, 0.25], ["P", "8f", 0.1306, 0.4687, 0.5743], ["O", "4e", 0, 0.8626, 0.25], ["O", "8f", 0.0557, 0.4008, 0.4351], ["O", "8f", 0.1037, 0.4867, 0.7149], ["O", "8f", 0.1693, 0.2901, 0.0581], ["O", "8f", 0.1909, 0.2571, 0.6016]], "relaxed_in": "r²SCAN+U (U = 1 eV on V)", "starting_structure": "a measured one from the Crystallography Open Database"}, "ground_state": {"method": "r²SCAN+U", "program": "dft", "energy_above_hull_meV_per_atom": 0, "magnetic_order": "ferromagnetic", "kind_of_order_is_decided_in_this_method": false}, "notes_on_the_results": {"notes": ["By Löwdin's projections, V's d orbitals hold 3.21 electrons, and dxy + dx²−y² − (dxz + dyz)/2 − dz² is +0.37, with z along the axis of Vzz. These counts move charge from anions to cations, so they compare only between sites with like neighbours, and to about 0.03 electron. A positive imbalance makes Vzz more positive, but uneven p orbitals, which aren't counted, often outweigh it.", "Where the asymmetry is near 1, Vzz's sign and axis say little.", "The remaining notes are on the crystal's structure and ground state.", "The crystal's relaxation began in space group C2 with 28 atoms in the primitive cell, and ended within 0.03 Å of the higher symmetry of space group C2/c.", "The magnetic order is undecided, since the lowest states are too close to rank with confidence.", "The electrons with a U may settle in several states, and this is the lowest that a search found in this cell."]}, "run_times": {"this_property": ["r²SCAN+U single point with electric field gradients (28 atoms, 120 k-points, spin-polarised): 27 s on 16 vCPUs (AMD EPYC).", "r²SCAN+U single point (28 atoms, 120 k-points, spin-polarised): 1.8 min on 16 vCPUs (Intel Xeon).", "Together these used 35 vCPU-minutes."]}}